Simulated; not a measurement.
{"formula": "Ni5GaAl4", "space_group": "P4/mmm", "property": "plasma frequency and Fermi velocity", "method": {"name": "r²SCAN", "program": "The DFT code and BoltzTraP2 26.3.1", "known_error": "In our tests on 28 metals, its plasma frequencies missed the measured ones by 13% in the median and were mostly too high, most of all in the magnets Fe and FeSn, at 1.7 and 2.6 times the measured."}, "notes": ["BoltzTraP2 interpolated the bands from 455 irreducible k-points. The sums over the Fermi surface are at 300 K, without spin–orbit coupling. The plasma frequency is Drude's, unscreened. All electrons are taken to have one mean free path λ, which isn't calculated. Correlations that make electrons heavier are left out."], "values": {"plasma_frequency_eV": 6.77, "rms_fermi_velocity_1e5_m_per_s": 7.21, "resistivity_times_mean_free_path_1e-16_ohm_m2": 7.94, "lowest_plasma_frequency_eV": 6.55, "highest_plasma_frequency_eV": 6.87, "resistivity_times_mean_free_path_along_best_axis_1e-16_ohm_m2": 7.66, "resistivity_times_mean_free_path_along_worst_axis_1e-16_ohm_m2": 8.58}, "structure": {"cell": {"a": 2.87, "c": 14.293}, "sites": [["Ni", "1a", 0, 0, 0], ["Ni", "2g", 0, 0, 0.1998], ["Ni", "2g", 0, 0, 0.3994], ["Ga", "1d", 0.5, 0.5, 0.5], ["Al", "2h", 0.5, 0.5, 0.0999], ["Al", "2h", 0.5, 0.5, 0.2995]], "relaxed_in": "r²SCAN", "starting_structure": "a calculated one from the Alexandria database"}, "ground_state": {"method": "r²SCAN", "program": "dft", "energy_above_hull_meV_per_atom": 6, "magnetic_order": "none"}, "notes_on_the_results": {"notes": ["The plasma frequency is 6.87 eV in the ab plane and 6.55 along c, with a root mean square of 6.77. On their own k-mesh, these sums have 0.40 states per eV and atom at the Fermi level.", "The resistivity times λ is 7.66 × 10⁻¹⁶ Ω m² in the ab plane and 8.58 along c, with a harmonic mean of 7.94."]}, "run_times": {"this_property": ["r²SCAN single point with band energies (10 atoms, 392 k-points, bands at 84 k-points): 13 s on 4 vCPUs (AMD EPYC).", "r²SCAN single point with band energies, 4 runs (10 atoms, 392 k-points): from 8 s (bands at 180 k-points) to 13 s (bands at 455 k-points) on 16 vCPUs (AMD EPYC), summing to 37 s.", "BoltzTraP2, band interpolation and Boltzmann transport, 3 runs (10 atoms, 6 bands): from 13 s (180 irreducible k-points) to 19 s (455 irreducible k-points) on 4 vCPUs (AMD EPYC), summing to 48 s.", "Together these used 14 vCPU-minutes."]}}